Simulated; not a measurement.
{"formula": "Cr2Ru5Ir", "space_group": "Amm2", "property": "electric field gradients and quadrupole couplings", "method": {"name": "r²SCAN", "program": "dft", "known_error": "These runs use the DFT code's usual PAW data, as the ground state did."}, "notes": ["The gradients are for atoms at rest. Vzz is the tensor's principal value of largest size. A coupling is the size of eQVzz/h, for the isotope's tabulated quadrupole moment Q (Stone, IAEA, INDC(NDS)-0833, 2021). A site's number counts its element's sites in the structure's order.", "Spin–orbit coupling is left out, which can move the gradients at and beside Ir. In our tests it moved some heavy elements' by next to nothing, and Bi's in Bi₂Se₃ by over half.", "The gradients are those of the magnetic state, whose order, uneven filling of the orbitals or slight distortion can give a site a gradient or an asymmetry that the structure's symmetry forbids. Where it makes a site's atoms differ, the largest is given. An NQR line leaves out the hyperfine field of that order, which would split it.", "The remaining notes are on the crystal's structure and ground state.", "r²SCAN puts the magnetic metals Cr, Fe and Co too low in energy beside many of their compounds, so one that has been made can seem unstable, most of all where that element is among its competing phases.", "r²SCAN can give a metal moments that are too large, or that the real one lacks, and can choose the wrong order."], "caution": "Some of these results are doubtful; see the notes after them.", "structure": {"cell": {"a": 4.272, "b": 5.395, "c": 9.356}, "sites": [["Cr", "2a", 0, 0, 0], ["Cr", "2b", 0.5, 0, 0.3337], ["Ru", "2a", 0, 0, 0.4998], ["Ru", "4d", 0, 0.247, 0.2512], ["Ru", "4e", 0.5, 0.2474, 0.0843], ["Ir", "2b", 0.5, 0, 0.8356]], "relaxed_in": "r²SCAN", "starting_structure": "a calculated one from the Open Quantum Materials Database"}, "values": {"sites": {"Cr1": {"Vzz_1e21_V_per_m2": -0.97, "asymmetry": 0.2, "isotope": "53Cr", "quadrupole_coupling_size_MHz": 3.51, "highest_NQR_line_MHz": 1.77}, "Cr2": {"Vzz_1e21_V_per_m2": -1.09, "asymmetry": 0.3, "isotope": "53Cr", "quadrupole_coupling_size_MHz": 3.94, "highest_NQR_line_MHz": 2.0}, "Ru1": {"Vzz_1e21_V_per_m2": -0.38, "asymmetry": 0.84, "isotope": "101Ru", "quadrupole_coupling_size_MHz": 4.21, "highest_NQR_line_MHz": 1.14}, "Ru2": {"Vzz_1e21_V_per_m2": 0.59, "asymmetry": 0.42, "isotope": "101Ru", "quadrupole_coupling_size_MHz": 6.55, "highest_NQR_line_MHz": 1.9}, "Ru3": {"Vzz_1e21_V_per_m2": -1.01, "asymmetry": 0.21, "isotope": "101Ru", "quadrupole_coupling_size_MHz": 11.3, "highest_NQR_line_MHz": 3.35}, "Ir": {"Vzz_1e21_V_per_m2": -2.03, "asymmetry": 0.19, "Vzz_axis": "along c", "isotope": "191Ir", "quadrupole_coupling_size_MHz": 40.1, "highest_NQR_line_MHz": 20.2}}}, "ground_state": {"method": "r²SCAN", "program": "dft", "energy_above_hull_meV_per_atom": 30, "magnetic_order": "ferrimagnetic"}, "notes_on_the_results": {"notes": ["At Ir, a coarser mesh of k-points changes the gradient by 5%.", "By Löwdin's projections in the DFT code, Ir's d orbitals hold 7.85 electrons, and dxy + dx²−y² − (dxz + dyz)/2 − dz² is +0.01, with z along the axis of Vzz. These counts move charge from anions to cations, so they compare only between sites with like neighbours, and to about 0.03 electron. A positive imbalance makes Vzz more positive, but uneven p orbitals, which aren't counted, often outweigh it.", "The gradient at Ir is less sure than the known error says.", "At Cr1, Cr2, Ru1, Ru2 and Ru3, a coarser mesh of k-points may change the gradient by up to a quarter, or by 0.04 × 10²¹ V/m² where it is small.", "Where the asymmetry is near 1, Vzz's sign and axis say little."]}, "run_times": {"this_property": ["r²SCAN single point with electric field gradients (8 atoms, 3,510 k-points, spin-polarised): 3.9 min on 16 vCPUs (Intel Xeon).", "r²SCAN single point with electric field gradients on a coarser k-mesh as a check (8 atoms, 1,728 k-points, spin-polarised): 1.8 min on 16 vCPUs (Intel Xeon).", "r²SCAN single point (8 atoms, 864 k-points, spin-polarised): 55 s on 16 vCPUs (AMD EPYC).", "Together these used 1.8 vCPU-hours."]}}